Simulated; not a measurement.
{"formula": "K3AgSn3Se8", "space_group": "P4/nbm", "property": "orbital make-up of the electronic states", "method": {"name": "r²SCAN+rVV10, with Löwdin's projections of the states", "program": "our DFT code", "known_error": "In our tests on 61 crystals, our DFT code and VASP agreed within 0.05 eV on a centre and 1 point on a share nine times in ten, but another choice of orbitals often changes a share by 10 to 60% of itself, and typically moves a centre by 0.1 eV, or by 0.3 for an early metal's d and 0.7 for a metal's p."}, "notes": ["Our DFT code projects the states on free atoms' orbitals, made orthogonal by Löwdin's method, and our own script averages over energy, so counts and shares are approximate.", "A shell's centre is the mean energy of the middle 80% of its filled states, over all its element's atoms, and its marks are the means around their 10% and 90% points. Its count includes its share of the bonds, so a formally empty shell has one too.", "Energies are from the valence-band top, and states are counted down to −12 eV, or −17 for K 3p, Sn 5s, Sn 5p and Se 4p. A shell may have gaps between its marks, so its centre is a mean and needn't be a level. Weight in a distant band can pull a mark far out, and the centre too.", "The shares of the highest filled and the lowest empty state are means over any states that are degenerate with them. Those within 0.3 eV can differ, since a flatter band nearby can outweigh that state.", "The rest of the states lies in shells that aren't named, such as most elements' outer s, or in no orbital, as between the atoms. Most metals' empty p shells aren't projected on, so their neighbours' counts and shares take in part of that weight.", "These states are calculated without spin–orbit coupling, which would split Se 4p and Sn 5p.", "The remaining notes are on the crystal's structure and ground state.", "r²SCAN+rVV10 puts Cu's and Ag's filled d levels too high, so such a compound's gap is typically 0.6 to 1.1 eV too narrow, and can close."], "values": {"filled_shells": {"K 3p": {"electrons_per_atom": 6.0, "centre_eV": -13.31, "lower_mark_eV": -13.5, "upper_mark_eV": -13.0}, "Ag 4d": {"electrons_per_atom": 9.9, "centre_eV": -2.79, "lower_mark_eV": -3.5, "upper_mark_eV": -1.0}, "Sn 5s": {"electrons_per_atom": 1.3, "centre_eV": -7.9, "lower_mark_eV": -13.5, "upper_mark_eV": -5.7}, "Sn 5p": {"electrons_per_atom": 2.0, "centre_eV": null, "lower_mark_eV": null, "upper_mark_eV": -2.1}, "Se 4p": {"electrons_per_atom": 4.7, "centre_eV": -2.08, "lower_mark_eV": -4.8, "upper_mark_eV": -0.5}}, "shares_within_0.3_eV_of_the_valence_band_top_percent": {"Se 4p": 81, "Ag 4d": 15, "Sn 5p": 1, "the rest": 3}, "shares_within_0.3_eV_of_the_conduction_band_bottom_percent": {"Se 4p": 56, "Sn 5s": 31, "Sn 5p": 5, "the rest": 8}, "shares_of_the_highest_filled_state_percent": {"Se 4p": 84, "Ag 4d": 14, "Sn 5p": 1, "the rest": 2}, "shares_of_the_lowest_empty_state_percent": {"Se 4p": 51, "Sn 5s": 23, "Sn 5p": 1, "Ag 4d": 1, "the rest": 23}}, "structure": {"origin_choice": 2, "cell": {"a": 8.066, "c": 13.462}, "sites": [["K", "2a", 0.25, 0.25, 0], ["K", "4g", 0.25, 0.25, 0.2707], ["Ag", "2c", 0.75, 0.25, 0], ["Sn", "2d", 0.75, 0.25, 0.5], ["Sn", "4h", 0.75, 0.25, 0.2397], ["Se", "8m", 0.0682, 0.9318, 0.1365], ["Se", "8m", 0.0826, 0.9174, 0.6252]], "relaxed_in": "r²SCAN+rVV10", "starting_structure": "a calculated one from the Materials Project"}, "ground_state": {"method": "r²SCAN+rVV10", "program": "our DFT code", "energy_above_hull_meV_per_atom": 1, "magnetic_order": "none"}, "notes_on_the_results": {"notes": ["Part of Sn 5p lies far down, among the s bands, which pull its lower mark down to −12.8 eV, and can pull its centre too, which comes out at −5.16 eV, so neither is given as a value.", "The highest energy at which K 3p holds most of the states is −12.90 eV, and the next band begins 0.10 eV above that."]}, "run_times": {"this_property": ["Our DFT code, r²SCAN+rVV10 single point with density of states (30 atoms, 3×3×3 k-mesh, 245-point k-mesh for the density of states): 83 s on 16 vCPUs (AMD EPYC)."]}}